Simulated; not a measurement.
{"formula": "La3S4", "space_group": "I-43d", "property": "optical response and colour of a metal", "method": {"name": "r²SCAN", "program": "dft", "known_error": "In our tests on 21 metals, its reflectance near 633 nm missed the measured one by 4 percentage points in the median, but by 19 to 28 in copper, TiN and AuAl₂, and in an earlier test by 38 in VN."}, "notes": ["The spectrum is that of independent particles, without local fields or spin–orbit coupling. The free electrons' damping isn't calculated, but taken as 0.1 eV. The transitions between bands are smeared by 0.1 eV, and their lifetimes, which would smooth peaks and dips, are left out.", "A reflectance is a flat surface's at normal incidence, and the colour is that of its mirror reflection in daylight. They and ε are means over polarisations. The film is free-standing and has that mean ε, and the sunlight is AM1.5G. The sphere is far smaller than the wavelength, and a value for a range is a mean over photon energy.", "r²SCAN misplaces the f levels of La, so the transitions from or to them are unreliable.", "The lowest plasmon is taken as the first energy at which ε₁ rises through zero with an ε₂ under 2, or under 5 if that zero is sharp. The strongest peak of energy loss can lie far higher. Over 8 eV ε₁ often grazes zero, so the plasmon can be many eV wide, and another zero could have counted. Its energy hasn't been tested against measurement."], "values": {"unscreened_plasma_energy_of_free_electrons_eV": 2.09, "lowest_plasmon_eV": 10.71, "interband_onset_eV": null, "reflectance_percent": {"450 nm": 22, "550 nm": 18, "633 nm": 17, "650 nm": 17}, "permittivity_at_633_nm": {"ε1": 4.8, "ε2": 2.3}, "interband_ε2": {"0.5 eV": 6.1, "0.75 eV": 5.3, "1 eV": 7.8, "1.25 eV": 3.0, "1.5 eV": 2.2, "2 eV": 2.2, "3 eV": 1.5, "5 eV": 8.5}, "colour_CIELAB": {"L*": 49, "a*": 0, "b*": -8, "C*": 8}, "sunlight_absorbed_by_an_opaque_piece_percent": 75, "daylight_through_a_10_nm_film_percent": 80, "absorption_of_a_small_sphere_in_water_um2_per_um3": {"400 to 700 nm": 4.3, "700 to 1350 nm": 11}, "mean_interband_ε2_from_800_to_2500_nm": 4.7}, "structure": {"cell": {"a": 8.758}, "sites": [["La", "12a", 0.375, 0, 0.25], ["S", "16c", 0.0746, 0.0746, 0.0746]], "relaxed_in": "r²SCAN", "starting_structure": "a measured one from the Crystallography Open Database"}, "ground_state": {"method": "r²SCAN", "program": "dft", "energy_above_hull_meV_per_atom": 25, "magnetic_order": "none"}, "notes_on_the_results": {"notes": ["The mean ε₁ first rises through zero at 0.80 eV, but with an ε₂ of 7.0 that is too damped to count as a plasmon. The lowest zero that is sharp, or has little loss, is the plasmon at 10.71 eV.", "Up to 8 eV, the mean ε₂ of the transitions between bands has local peaks of 8.3 at 0.9 eV, 6.0 at 3.4 eV and 9.8 at 6.7 eV. It is already over 1 at 0.3 eV, the lowest energy that is looked at, so no onset is given. A clear window, in which it stays under 1 just above the plasmon, is looked for only where the plasmon lies under 5 eV.", "Between 0.5 and 5 eV, a small sphere of it in water absorbs with its most prominent peak at 1.14 eV, where its cross-section for each volume is 19 μm² per μm³ and ε is −0.76 + 4.6i. By 5 eV that cross-section has risen further, to 31. The sphere's plasmon needs ε₁ near −3.5 and a small ε₂."]}, "run_times": {"this_property": ["r²SCAN single point with independent-particle optics (14 atoms, 6×6×6 k-mesh, 166 empty bands): 15 min on 4 vCPUs (Intel Xeon)."]}}